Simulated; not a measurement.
{"formula": "CsYFeS3", "space_group": "P2_1/m", "property": "orbital make-up of the electronic states", "method": {"name": "r²SCAN+rVV10, with Löwdin's projections of the states", "program": "our DFT code", "known_error": "In our tests on 61 crystals, our DFT code and VASP agreed within 0.05 eV on a centre and 1 point on a share nine times in ten, but another choice of orbitals often changes a share by 10 to 60% of itself, and typically moves a centre by 0.1 eV, or by 0.3 for an early metal's d and 0.7 for a metal's p."}, "notes": ["Our DFT code projects the states on free atoms' orbitals, made orthogonal by Löwdin's method, and our own script averages over energy, so counts and shares are approximate.", "A shell's centre is the mean energy of the middle 80% of its filled states, over all its element's atoms, and its marks are the means around their 10% and 90% points. Its count includes its share of the bonds, so a formally empty shell has one too.", "Energies are from the valence-band top, and states are counted down to −12 eV, or −17 for Cs 5p, Y 4d and S 3p. A shell may have gaps between its marks, so its centre is a mean and needn't be a level. Weight in a distant band can pull a mark far out, and the centre too.", "The shares of the highest filled and the lowest empty state are means over any states that are degenerate with them. Those within 0.3 eV can differ, since a flatter band nearby can outweigh that state.", "The rest of the states lies in shells that aren't named, such as most elements' outer s, or in no orbital, as between the atoms. Most metals' empty p shells aren't projected on, so their neighbours' counts and shares take in part of that weight.", "The empty d shell of Cs isn't projected on, so the other atoms' shares take in part of that weight.", "The d shell of Y is wide enough to take in part of the neighbours' states, so its weight in the filled states can be too high.", "These states are calculated without spin–orbit coupling, which would split Cs 5p.", "The remaining notes are on the crystal's structure and ground state.", "r²SCAN's large moments can open a gap in a chalcogenide or pnictide of Fe, Co or Ni that is really a metal, as FeSe is, though a real gap may also be over twice as wide.", "r²SCAN+rVV10 can choose the wrong magnetic order, or give one to a crystal that really has none.", "r²SCAN puts the magnetic metals Cr, Fe and Co too low in energy beside many of their compounds, so this crystal's energy above the hull may be too high."], "caution": "The crystal's structure or ground state is in some doubt; see the notes after the results.", "structure": {"cell": {"a": 9.381, "b": 3.954, "c": 9.592, "beta": 111.2}, "sites": [["Cs", "2e", 0.2113, 0.25, 0.2393], ["Y", "2e", 0.6663, 0.25, 0.1419], ["Fe", "2e", 0.0747, 0.25, 0.5947], ["S", "2e", 0.1266, 0.25, 0.8478], ["S", "2e", 0.526, 0.25, 0.8428], ["S", "2e", 0.8175, 0.25, 0.4581]], "relaxed_in": "r²SCAN+rVV10", "starting_structure": "a calculated one from the Open Quantum Materials Database"}, "values": {"filled_shells": {"Cs 5p": {"electrons_per_atom": 6.0, "centre_eV": -8.98, "lower_mark_eV": -9.4, "upper_mark_eV": -8.6}, "Y 4d": {"electrons_per_atom": 1.8, "centre_eV": null, "lower_mark_eV": null, "upper_mark_eV": -2.2}, "Fe 3d": {"electrons_per_atom": 6.5, "centre_eV": -3.39, "lower_mark_eV": -5.4, "upper_mark_eV": -0.8}, "S 3p": {"electrons_per_atom": 4.9, "centre_eV": -3.22, "lower_mark_eV": -5.2, "upper_mark_eV": -1.8}}, "shares_within_0.3_eV_of_the_valence_band_top_percent": {"Fe 3d": 82, "S 3p": 11, "Y 4d": 3, "the rest": 4}, "shares_within_0.3_eV_of_the_conduction_band_bottom_percent": {"Fe 3d": 75, "S 3p": 17, "Y 4d": 3, "the rest": 4}, "shares_of_the_highest_filled_state_percent": {"Fe 3d": 78, "S 3p": 15, "Y 4d": 3, "the rest": 5}, "shares_of_the_lowest_empty_state_percent": {"Fe 3d": 74, "S 3p": 18, "Y 4d": 3, "the rest": 5}}, "ground_state": {"method": "r²SCAN+rVV10", "program": "our DFT code", "energy_above_hull_meV_per_atom": 31, "magnetic_order": "antiferromagnetic"}, "notes_on_the_results": {"notes": ["Part of Y 4d lies far down, among the s bands, which pull its lower mark down to −12.6 eV, and can pull its centre too, which comes out at −4.28 eV, so neither is given as a value.", "The highest energy at which Cs 5p holds most of the states is −8.50 eV, and the next band begins 2.45 eV above that.", "The remaining notes are on the crystal's structure and ground state.", "In its magnetic order, a distortion shifts atoms by up to 0.06 Å, which is averaged out in the structure that is given."]}, "run_times": {"this_property": ["Our DFT code, r²SCAN+rVV10 single point with density of states (24 atoms, 4×4×4 k-mesh, 7×7×7 k-mesh for the density of states, spin-polarised): 4.4 min on 16 vCPUs (Intel Xeon)."]}}